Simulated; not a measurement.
{"material": "Sn(100) on NbSi₂(0001) (C40 structure)", "family": "metal films on silicides and a germanide", "design": {"metal": "Sn(100)", "substrate": "NbSi2(0001)"}, "interface": "Sn(100) on NbSi₂(0001) (C40 structure)", "metal_structure": "β-tin", "model": "A clean film on a clean face, at 0 K. It is strained to a common cell with at least six of its atoms to a layer, and never to a smaller one or a multiple of that, even where the two lattices match, so it usually meets the face at many different sites. The work of adhesion is the work to part them, or twice the metal's surface energy if that is less. The contact angle follows from it by the Young–Dupré equation.", "method": "r²SCAN+rVV10 with PAW at 450 eV, in the DFT code. The learned potential PET-MAD searched for the face's reconstruction and the film's placing, and DFT relaxed the lowest that it found, with the ceramic's lower half held and the film's outer layers rigid. There is no dipole correction. Each material's crystal and surface energy, and an insulator's band edges, were calculated once beforehand, and aren't among this design's timed runs.", "check_against_measurements": {"summary": "No measurement of wetting was found for these crystals, so the values are unchecked. On insulating oxides and halides, the same method's changes were 0.73 J/m² off, against 0.84 for predicting none.", "properties": {}}, "known_limit": "The work to part is the strained film's, while the metal's surface energy is the unstrained one. The contact angle, the cap on the work of adhesion and any interface energy therefore mix the two, and may be biased where the strain changes the film's area by over 5%, as it does in this cell. The size of that bias wasn't calculated.", "work_of_adhesion_J_per_m2": 1.19, "work_to_part_J_per_m2": 1.89, "work_to_part_before_sides_relax_J_per_m2": 2.13, "work_to_part_by_PET_MAD_J_per_m2": 1.51, "given_back_as_sides_relax_J_per_m2": {"film": 0.09, "ceramic": 0.15}, "contact_angle_degrees": 0, "metal_surface_energy_J_per_m2": 0.59, "ceramic_surface_energy_mean_of_both_faces_J_per_m2": 2.64, "first_layer_above_highest_ceramic_atom_angstrom": 2.48, "first_layer_to_nearest_ceramic_atom": {"Sn–Nb": {"least_angstrom": 2.83, "mean_angstrom": 3.08, "film_atoms": 16, "film_atoms_near_the_least": 9, "near_means_within_angstrom": 0.35}, "Sn–Si": {"least_angstrom": 2.72, "mean_angstrom": 2.98, "film_atoms": 16, "film_atoms_near_the_least": 10, "near_means_within_angstrom": 0.35}}, "in_the_top_angstrom_of_a_cell_of_the_bare_face": "2 Si and 1 Nb", "area_angstrom2": 138.7, "film_principal_strains": [0.0028, -0.066], "angle_as_laid_between_film_shortest_in_plane_bond_and_face_shortest_repeat_degrees": 5.2, "k_mesh": [3, 3, 1], "crystals": ["NbSi₂ is indexed in P6222, with a = 4.783 Å, c = 6.579 Å, as DFT relaxed it. It started from the Crystallography Open Database's entry 1532204, which PET-MAD relaxed first."], "structure_relaxed_by_PET_MAD": {"cell_angstrom": [[-11.958, 4.143, 0.0], [2.392, -12.428, 0.0], [0.0, 0.0, 33.686]], "elements": ["Nb", "Nb", "Nb", "Nb", "Nb", "Nb", "Nb", "Si", "Si", "Si", "Si", "Si", "Si", "Si", "Si", "Si", "Si", "Si", "Si", "Si", "Si", "Nb", "Nb", "Nb", "Nb", "Nb", "Nb", "Nb", "Si", "Si", "Si", "Si", "Si", "Si", "Si", "Si", "Si", "Si", "Si", "Si", "Si", "Si", "Nb", "Nb", "Nb", "Nb", "Nb", "Nb", "Nb", "Si", "Si", "Si", "Si", "Si", "Si", "Si", "Si", "Si", "Si", "Si", "Si", "Si", "Si", "Nb", "Nb", "Nb", "Nb", "Nb", "Nb", "Nb", "Si", "Si", "Si", "Si", "Si", "Si", "Si", "Si", "Si", "Si", "Si", "Si", "Si", "Si", "Nb", "Nb", "Nb", "Nb", "Nb", "Nb", "Nb", "Si", "Si", "Si", "Si", "Si", "Si", "Si", "Si", "Si", "Si", "Si", "Si", "Si", "Si", "Nb", "Nb", "Nb", "Nb", "Nb", "Nb", "Nb", "Si", "Si", "Si", "Si", "Si", "Si", "Si", "Si", "Si", "Si", "Si", "Si", "Si", "Si", "Sn", "Sn", "Sn", "Sn", "Sn", "Sn", "Sn", "Sn", "Sn", "Sn", "Sn", "Sn", "Sn", "Sn", "Sn", "Sn", "Sn", "Sn", "Sn", "Sn", "Sn", "Sn", "Sn", "Sn", "Sn", "Sn", "Sn", "Sn", "Sn", "Sn", "Sn", "Sn", "Sn", "Sn", "Sn", "Sn", "Sn", "Sn", "Sn", "Sn", "Sn", "Sn", "Sn", "Sn", "Sn", "Sn", "Sn", "Sn", "Sn", "Sn", "Sn", "Sn", "Sn", "Sn", "Sn", "Sn", "Sn", "Sn", "Sn", "Sn", "Sn", "Sn", "Sn", "Sn"], "positions_angstrom": [[-3.587, -6.212, 5.577], [-5.978, -2.069, 5.577], [-8.37, 2.074, 5.577], [-10.762, -2.069, 5.577], [-1.195, -2.069, 5.577], [-1.195, -10.354, 5.577], [-8.37, -6.212, 5.577], [-1.224, -7.607, 5.501], [-3.615, -3.465, 5.501], [-6.007, 0.678, 5.501], [-8.399, -3.465, 5.501], [-10.79, 0.678, 5.501], [1.168, -11.75, 5.501], [-6.007, -7.607, 5.501], [-5.949, -4.814, 5.5], [-8.341, -0.672, 5.5], [-10.733, 3.471, 5.5], [-1.166, -4.814, 5.5], [-3.558, -0.672, 5.5], [-3.558, -8.957, 5.5], [1.226, -8.957, 5.5], [-5.979, -6.212, 7.74], [-8.371, -2.07, 7.74], [-10.763, 2.073, 7.74], [-1.196, -6.212, 7.74], [-3.588, -2.07, 7.74], [-3.588, -10.355, 7.74], [1.196, -10.355, 7.74], [-3.517, -4.806, 7.698], [-5.909, -0.663, 7.698], [-5.909, -8.948, 7.698], [-10.692, -0.663, 7.698], [-1.125, -0.663, 7.698], [-1.125, -8.948, 7.698], [-8.3, -4.806, 7.698], [-3.659, -7.618, 7.698], [-6.05, -3.476, 7.698], [-8.442, 0.667, 7.698], [1.125, -7.618, 7.698], [-1.267, -3.476, 7.698], [-3.659, 0.667, 7.698], [-8.442, -7.618, 7.698], [-2.392, -8.285, 9.91], [-4.783, -4.142, 9.91], [-7.175, 0.0, 9.91], [-9.567, -4.142, 9.91], [-0.0, -4.142, 9.91], [-2.392, 0.0, 9.91], [-7.175, -8.285, 9.91], [-4.783, -6.97, 9.91], [-7.175, -2.827, 9.91], [-9.567, 1.315, 9.91], [-0.0, -6.97, 9.91], [-2.392, -2.827, 9.91], [-4.783, 1.315, 9.91], [-9.567, -6.97, 9.91], [-2.392, -5.458, 9.91], [-4.783, -1.315, 9.91], [-4.783, -9.6, 9.91], [-9.567, -1.315, 9.91], [-0.0, -1.315, 9.91], [0.0, -9.6, 9.91], [-7.175, -5.458, 9.91], [-3.589, -6.215, 12.116], [-5.977, -2.075, 12.113], [-8.372, 2.069, 12.113], [1.194, -6.209, 12.109], [-1.197, -2.07, 12.114], [-1.2, -10.355, 12.112], [-8.371, -6.22, 12.111], [-1.141, -7.629, 12.095], [-3.528, -3.493, 12.097], [-5.921, 0.649, 12.094], [-8.316, -3.491, 12.099], [-10.704, 0.657, 12.099], [1.256, -11.771, 12.094], [-5.923, -7.635, 12.104], [-6.035, -4.804, 12.094], [-8.43, -0.659, 12.093], [-10.822, 3.486, 12.097], [-1.254, -4.793, 12.096], [-3.648, -0.652, 12.089], [-3.651, -8.939, 12.092], [1.14, -8.941, 12.094], [-5.983, -6.222, 14.28], [-8.358, -2.077, 14.272], [-10.758, 2.071, 14.278], [-1.192, -6.209, 14.267], [-3.581, -2.072, 14.262], [-3.586, -10.359, 14.265], [1.192, -10.356, 14.272], [-3.548, -4.788, 14.312], [-5.926, -0.643, 14.315], [-5.943, -8.937, 14.324], [-10.715, -0.633, 14.317], [-1.172, -0.628, 14.3], [-1.161, -8.916, 14.307], [-8.315, -4.798, 14.288], [-3.615, -7.648, 14.31], [-6.005, -3.518, 14.303], [-8.381, 0.627, 14.299], [1.147, -7.631, 14.277], [-1.226, -3.491, 14.321], [-3.624, 0.636, 14.308], [-8.41, -7.648, 14.328], [-2.4, -8.264, 16.553], [-4.769, -4.188, 16.536], [-7.15, -0.024, 16.553], [-9.576, -4.134, 16.421], [0.032, -4.105, 16.564], [-2.408, 0.017, 16.561], [-7.203, -8.327, 16.576], [-4.825, -7.046, 16.405], [-7.132, -2.838, 16.468], [-9.473, 1.33, 16.435], [0.065, -6.908, 16.44], [-2.358, -2.769, 16.464], [-4.698, 1.484, 16.417], [-9.524, -6.906, 16.471], [-2.338, -5.401, 16.419], [-4.863, -1.511, 16.42], [-4.822, -9.67, 16.474], [-9.572, -1.328, 16.444], [-0.082, -1.331, 16.423], [-0.036, -9.617, 16.454], [-7.257, -5.507, 16.49], [-8.851, -7.454, 19.241], [-10.508, -1.375, 19.093], [-11.72, -6.461, 19.09], [-13.321, -0.137, 19.22], [-15.14, -5.468, 19.102], [-16.303, 1.092, 19.212], [-5.898, -8.283, 19.27], [-7.387, -2.031, 19.105], [-9.421, -4.352, 19.294], [-10.778, 1.932, 18.847], [-12.625, -3.568, 19.087], [-13.712, 2.868, 19.202], [-15.5, -2.159, 18.769], [-16.72, 4.077, 18.795], [-18.432, -1.117, 19.162], [-19.953, 5.058, 19.26], [-6.722, -5.218, 22.296], [-7.952, 0.946, 22.23], [-9.752, -4.22, 22.195], [-10.936, 1.985, 22.279], [-12.765, -3.206, 22.21], [-13.935, 3.036, 22.221], [-15.716, -2.162, 22.308], [-16.91, 4.055, 22.292], [-8.831, -7.424, 22.286], [-10.115, -1.192, 22.265], [-11.863, -6.413, 22.238], [-13.065, -0.176, 22.212], [-14.857, -5.364, 22.201], [-16.07, 0.855, 22.21], [-17.854, -4.317, 22.247], [-19.067, 1.936, 22.275], [-9.388, -7.249, 25.252], [-10.584, -1.036, 25.252], [-12.378, -6.214, 25.252], [-13.574, 0.0, 25.252], [-15.368, -5.178, 25.252], [-16.563, 1.036, 25.252], [-6.399, -8.285, 25.252], [-7.594, -2.071, 25.252], [-9.239, -4.401, 25.252], [-10.435, 1.812, 25.252], [-12.228, -3.366, 25.252], [-13.424, 2.848, 25.252], [-15.218, -2.33, 25.252], [-16.414, 3.884, 25.252], [-18.208, -1.294, 25.252], [-19.404, 4.919, 25.252], [-6.996, -5.178, 28.186], [-8.192, 1.036, 28.186], [-9.986, -4.142, 28.186], [-11.182, 2.071, 28.186], [-12.976, -3.107, 28.186], [-14.172, 3.107, 28.186], [-15.965, -2.071, 28.186], [-17.161, 4.143, 28.186], [-8.641, -7.508, 28.186], [-9.837, -1.294, 28.186], [-11.63, -6.473, 28.186], [-12.826, -0.259, 28.186], [-14.62, -5.437, 28.186], [-15.816, 0.777, 28.186], [-17.61, -4.401, 28.186], [-18.806, 1.812, 28.186]]}, "structure_relaxed_by_DFT": {"cell_angstrom": [[-11.958, 4.143, 0.0], [2.392, -12.428, 0.0], [0.0, 0.0, 33.686]], "elements": ["Nb", "Nb", "Nb", "Nb", "Nb", "Nb", "Nb", "Si", "Si", "Si", "Si", "Si", "Si", "Si", "Si", "Si", "Si", "Si", "Si", "Si", "Si", "Nb", "Nb", "Nb", "Nb", "Nb", "Nb", "Nb", "Si", "Si", "Si", "Si", "Si", "Si", "Si", "Si", "Si", "Si", "Si", "Si", "Si", "Si", "Nb", "Nb", "Nb", "Nb", "Nb", "Nb", "Nb", "Si", "Si", "Si", "Si", "Si", "Si", "Si", "Si", "Si", "Si", "Si", "Si", "Si", "Si", "Nb", "Nb", "Nb", "Nb", "Nb", "Nb", "Nb", "Si", "Si", "Si", "Si", "Si", "Si", "Si", "Si", "Si", "Si", "Si", "Si", "Si", "Si", "Nb", "Nb", "Nb", "Nb", "Nb", "Nb", "Nb", "Si", "Si", "Si", "Si", "Si", "Si", "Si", "Si", "Si", "Si", "Si", "Si", "Si", "Si", "Nb", "Nb", "Nb", "Nb", "Nb", "Nb", "Nb", "Si", "Si", "Si", "Si", "Si", "Si", "Si", "Si", "Si", "Si", "Si", "Si", "Si", "Si", "Sn", "Sn", "Sn", "Sn", "Sn", "Sn", "Sn", "Sn", "Sn", "Sn", "Sn", "Sn", "Sn", "Sn", "Sn", "Sn", "Sn", "Sn", "Sn", "Sn", "Sn", "Sn", "Sn", "Sn", "Sn", "Sn", "Sn", "Sn", "Sn", "Sn", "Sn", "Sn", "Sn", "Sn", "Sn", "Sn", "Sn", "Sn", "Sn", "Sn", "Sn", "Sn", "Sn", "Sn", "Sn", "Sn", "Sn", "Sn", "Sn", "Sn", "Sn", "Sn", "Sn", "Sn", "Sn", "Sn", "Sn", "Sn", "Sn", "Sn", "Sn", "Sn", "Sn", "Sn"], "positions_angstrom": [[-3.587, -6.212, 5.577], [-5.978, -2.069, 5.577], [-8.37, 2.074, 5.577], [-10.762, -2.069, 5.577], [-1.195, -2.069, 5.577], [-1.195, -10.354, 5.577], [-8.37, -6.212, 5.577], [-1.224, -7.607, 5.501], [-3.615, -3.465, 5.501], [-6.007, 0.678, 5.501], [-8.399, -3.465, 5.501], [-10.79, 0.678, 5.501], [1.168, -11.75, 5.501], [-6.007, -7.607, 5.501], [-5.949, -4.814, 5.5], [-8.341, -0.672, 5.5], [-10.733, 3.471, 5.5], [-1.166, -4.814, 5.5], [-3.558, -0.672, 5.5], [-3.558, -8.957, 5.5], [1.226, -8.957, 5.5], [-5.979, -6.212, 7.74], [-8.371, -2.07, 7.74], [-10.763, 2.073, 7.74], [-1.196, -6.212, 7.74], [-3.588, -2.07, 7.74], [-3.588, -10.355, 7.74], [1.196, -10.355, 7.74], [-3.517, -4.806, 7.698], [-5.909, -0.663, 7.698], [-5.909, -8.948, 7.698], [-10.692, -0.663, 7.698], [-1.125, -0.663, 7.698], [-1.125, -8.948, 7.698], [-8.3, -4.806, 7.698], [-3.659, -7.618, 7.698], [-6.05, -3.476, 7.698], [-8.442, 0.667, 7.698], [1.125, -7.618, 7.698], [-1.267, -3.476, 7.698], [-3.659, 0.667, 7.698], [-8.442, -7.618, 7.698], [-2.392, -8.285, 9.91], [-4.783, -4.142, 9.91], [-7.175, 0.0, 9.91], [-9.567, -4.142, 9.91], [0.0, -4.142, 9.91], [-2.392, 0.0, 9.91], [-7.175, -8.285, 9.91], [-4.783, -6.97, 9.91], [-7.175, -2.827, 9.91], [-9.567, 1.315, 9.91], [0.0, -6.97, 9.91], [-2.392, -2.827, 9.91], [-4.783, 1.315, 9.91], [-9.567, -6.97, 9.91], [-2.392, -5.458, 9.91], [-4.783, -1.315, 9.91], [-4.783, -9.6, 9.91], [-9.567, -1.315, 9.91], [0.0, -1.315, 9.91], [0.0, -9.6, 9.91], [-7.175, -5.458, 9.91], [-3.588, -6.217, 12.117], [-5.979, -2.074, 12.106], [-8.37, 2.069, 12.111], [1.193, -6.204, 12.1], [-1.2, -2.069, 12.11], [-1.199, -10.357, 12.105], [-8.372, -6.225, 12.102], [-1.14, -7.628, 12.093], [-3.526, -3.495, 12.097], [-5.916, 0.656, 12.095], [-8.31, -3.483, 12.094], [-10.7, 0.657, 12.103], [1.256, -11.772, 12.096], [-5.921, -7.639, 12.104], [-6.036, -4.806, 12.097], [-8.433, -0.659, 12.098], [-10.828, 3.485, 12.104], [-1.256, -4.789, 12.1], [-3.653, -0.657, 12.095], [-3.652, -8.936, 12.098], [1.132, -8.947, 12.091], [-5.99, -6.22, 14.283], [-8.374, -2.079, 14.29], [-10.765, 2.068, 14.284], [-1.196, -6.213, 14.27], [-3.591, -2.081, 14.274], [-3.592, -10.352, 14.276], [1.193, -10.354, 14.283], [-3.548, -4.794, 14.311], [-5.918, -0.63, 14.308], [-5.954, -8.938, 14.326], [-10.724, -0.644, 14.325], [-1.182, -0.63, 14.306], [-1.175, -8.915, 14.297], [-8.32, -4.794, 14.259], [-3.629, -7.639, 14.32], [-6.011, -3.52, 14.294], [-8.386, 0.626, 14.302], [1.126, -7.64, 14.255], [-1.233, -3.492, 14.318], [-3.652, 0.625, 14.31], [-8.419, -7.647, 14.333], [-2.402, -8.248, 16.545], [-4.779, -4.198, 16.514], [-7.151, -0.026, 16.54], [-9.58, -4.144, 16.343], [0.028, -4.09, 16.556], [-2.422, 0.022, 16.549], [-7.22, -8.342, 16.587], [-4.855, -7.024, 16.442], [-7.133, -2.836, 16.47], [-9.483, 1.329, 16.435], [0.097, -6.88, 16.458], [-2.369, -2.763, 16.492], [-4.685, 1.506, 16.431], [-9.532, -6.913, 16.505], [-2.328, -5.418, 16.44], [-4.902, -1.531, 16.431], [-4.827, -9.677, 16.494], [-9.604, -1.361, 16.498], [-0.085, -1.341, 16.432], [-0.049, -9.614, 16.458], [-7.284, -5.521, 16.479], [-8.812, -7.359, 19.232], [-10.455, -1.251, 19.167], [-11.739, -6.452, 19.044], [-13.276, -0.085, 19.152], [-15.108, -5.407, 19.044], [-16.188, 1.105, 19.091], [-5.927, -8.311, 19.208], [-7.427, -2.041, 19.051], [-9.468, -4.328, 19.164], [-10.766, 1.97, 18.829], [-12.595, -3.489, 19.053], [-13.651, 2.967, 19.172], [-15.5, -2.146, 18.788], [-16.751, 4.084, 18.782], [-18.422, -1.069, 19.091], [-19.899, 5.064, 19.204], [-6.676, -5.212, 22.144], [-7.929, 0.952, 22.13], [-9.704, -4.239, 22.067], [-10.883, 1.97, 22.045], [-12.724, -3.231, 22.098], [-13.896, 3.022, 22.118], [-15.652, -2.167, 22.094], [-16.858, 4.055, 22.08], [-8.809, -7.432, 22.174], [-10.115, -1.209, 22.161], [-11.846, -6.409, 22.103], [-13.058, -0.164, 22.101], [-14.85, -5.372, 22.069], [-16.056, 0.856, 22.072], [-17.802, -4.308, 22.14], [-19.041, 1.948, 22.115], [-9.379, -7.244, 25.126], [-10.575, -1.03, 25.126], [-12.369, -6.209, 25.126], [-13.565, 0.005, 25.126], [-15.358, -5.173, 25.126], [-16.554, 1.041, 25.126], [-6.39, -8.28, 25.126], [-7.586, -2.066, 25.126], [-9.23, -4.396, 25.126], [-10.426, 1.818, 25.126], [-12.219, -3.361, 25.126], [-13.415, 2.853, 25.126], [-15.209, -2.325, 25.126], [-16.405, 3.889, 25.126], [-18.199, -1.289, 25.126], [-19.394, 4.924, 25.126], [-6.988, -5.173, 28.059], [-8.183, 1.041, 28.059], [-9.977, -4.137, 28.059], [-11.173, 2.076, 28.059], [-12.967, -3.102, 28.059], [-14.163, 3.112, 28.059], [-15.956, -2.066, 28.059], [-17.152, 4.148, 28.059], [-8.632, -7.503, 28.059], [-9.828, -1.289, 28.059], [-11.622, -6.468, 28.059], [-12.817, -0.254, 28.059], [-14.611, -5.432, 28.059], [-15.807, 0.782, 28.059], [-17.601, -4.396, 28.059], [-18.797, 1.818, 28.059]]}, "work_of_adhesion_is_capped": "The calculated work to part is larger than the metal's own work of cohesion, so the work of adhesion is the latter. The work to part is the interface's, and a margin of under about 0.1 J/m² doesn't settle which would break first.", "run_times": ["search of a film's placings with PET-MAD (190 atoms): 130 s on 16 vCPUs (AMD EPYC).", "r²SCAN+rVV10 relaxation of a slab (190 atoms): 517 s on 60 vCPUs (AMD EPYC).", "r²SCAN+rVV10 relaxation of a slab, 4 runs (64 to 126 atoms): 138 to 1,331 s each on 16 vCPUs (AMD EPYC, Intel Xeon)."]}